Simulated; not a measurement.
{"formula": "TiNi3", "space_group": "P6_3/mmc", "property": "optical response and colour of a metal", "method": {"name": "r²SCAN", "program": "dft", "known_error": "In our tests on 21 metals, its reflectance near 633 nm missed the measured one by 4 percentage points in the median, but by 19 to 28 in copper, TiN and AuAl₂, and in an earlier test by 38 in VN."}, "notes": ["The spectrum is that of independent particles, without local fields or spin–orbit coupling. The free electrons' damping isn't calculated, but taken as 0.1 eV. The transitions between bands are smeared by 0.1 eV, and their lifetimes, which would smooth peaks and dips, are left out.", "A reflectance is a flat surface's at normal incidence, and the colour is that of its mirror reflection in daylight. They and ε are means over polarisations. The film is free-standing and has that mean ε, and the sunlight is AM1.5G. The sphere is far smaller than the wavelength, and a value for a range is a mean over photon energy.", "The lowest plasmon is taken as the first energy at which ε₁ rises through zero with an ε₂ under 2, or under 5 if that zero is sharp. The strongest peak of energy loss can lie far higher. Over 8 eV ε₁ often grazes zero, so the plasmon can be many eV wide, and another zero could have counted. Its energy hasn't been tested against measurement."], "values": {"unscreened_plasma_energy_of_free_electrons_eV": 1.98, "least_unscreened_plasma_energy_over_polarisations_eV": 1.88, "polarisation_of_plasmon_and_onset": "along c", "interband_onset_eV": null, "reflectance_percent": {"450 nm": 69, "550 nm": 67, "633 nm": 65, "650 nm": 64}, "permittivity_at_633_nm": {"ε1": 14, "ε2": 53}, "interband_ε2": {"0.5 eV": 15, "0.75 eV": 28, "1 eV": 35, "1.25 eV": 47, "1.5 eV": 45, "2 eV": 53, "3 eV": 21, "5 eV": 7.4}, "colour_CIELAB": {"L*": 86, "a*": -1, "b*": -1, "C*": 2}, "sunlight_absorbed_by_an_opaque_piece_percent": 36, "daylight_through_a_10_nm_film_percent": 7, "absorption_of_a_small_sphere_in_water_um2_per_um3": {"400 to 700 nm": 7.0, "700 to 1350 nm": 2.0}, "mean_interband_ε2_from_800_to_2500_nm": 36}, "structure": {"cell": {"a": 5.053, "c": 8.237}, "sites": [["Ti", "2a", 0, 0, 0], ["Ti", "2c", "1/3", "2/3", 0.25], ["Ni", "6g", 0.5, 0, 0], ["Ni", "6h", 0.8278, 0.6556, 0.25]], "relaxed_in": "r²SCAN", "starting_structure": "a measured one from the Crystallography Open Database"}, "ground_state": {"method": "r²SCAN", "program": "dft", "energy_above_hull_meV_per_atom": 0, "magnetic_order": "none"}, "notes_on_the_results": {"notes": ["The free electrons' plasma energy is 1.98 eV (1.9 across c and 2.2 along c). The plasmon is given for light polarised along c, where the crystal conducts best. That polarisation's ε₁ first rises through zero at 0.25 eV, but with an ε₂ of 46 that is too damped to count as a plasmon. The lowest zero that is sharp, or has little loss, is the plasmon at 14.88 eV.", "Up to 8 eV, the mean ε₂ of the transitions between bands has local peaks of 52 at 2.0 eV and 4.0 at 7.2 eV. For light polarised along c, the ε₂ of the transitions between bands is already over 1 at 0.3 eV, the lowest energy that is looked at, so no onset is given. A clear window, in which it stays under 1 just above the plasmon, is looked for only where the plasmon lies under 5 eV.", "The absorption of a small sphere of it in water has no strong, clear peak between 0.5 and 5 eV, but rises to 64 μm² per μm³ by 5 eV. The sphere's plasmon needs ε₁ near −3.5 and a small ε₂.", "From 2.19 eV to 2.25 eV, ε₁ is negative for one polarisation and positive for another. But to count as hyperbolic it has to be larger in size than ε₂ in both, and no such range is 0.05 eV wide. Within that stretch it comes nearest at 2.19 eV, where ε is −0.68 + 55i across c and 0.46 + 40i along c."]}, "run_times": {"this_property": ["r²SCAN single point with independent-particle optics (16 atoms, 486 k-points, 140 empty bands): 43 min on 4 vCPUs (AMD EPYC)."]}}